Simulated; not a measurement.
{"formula": "Y2ScAuC", "space_group": "P4/mmm", "property": "optical response and colour of a metal", "method": {"name": "r²SCAN", "program": "dft", "known_error": "In our tests on 21 metals, its reflectance near 633 nm missed the measured one by 4 percentage points in the median, but by 19 to 28 in copper, TiN and AuAl₂, and in an earlier test by 38 in VN."}, "notes": ["The spectrum is that of independent particles, without local fields or spin–orbit coupling. The free electrons' damping isn't calculated, but taken as 0.1 eV. The transitions between bands are smeared by 0.1 eV, and their lifetimes, which would smooth peaks and dips, are left out.", "A reflectance is a flat surface's at normal incidence, and the colour is that of its mirror reflection in daylight. They and ε are means over polarisations. The film is free-standing and has that mean ε, and the sunlight is AM1.5G. The sphere is far smaller than the wavelength, and a value for a range is a mean over photon energy. The dip is the lowest clear local minimum from 390 to 750 nm, and its place is only rough.", "r²SCAN puts the filled d bands of Au too high, so any transitions from them begin too low, in a true metal by some tenths of an eV. These are the figures of the magnetic order that is given, and can change much with that order. The plasma energy and colour can be far off if the moments are false.", "The lowest plasmon is taken as the first energy at which ε₁ rises through zero with an ε₂ under 2, or under 5 if that zero is sharp. The strongest peak of energy loss can lie far higher. Over 8 eV ε₁ often grazes zero, so the plasmon can be many eV wide, and another zero could have counted. Its energy hasn't been tested against measurement."], "caution": "The crystal's structure or ground state is in some doubt; see the notes after the results.", "values": {"unscreened_plasma_energy_of_free_electrons_eV": 3.06, "least_unscreened_plasma_energy_over_polarisations_eV": 2.73, "polarisation_of_plasmon_and_onset": "along c", "lowest_plasmon_eV": 12.63, "interband_onset_eV": null, "reflectance_percent": {"450 nm": 40, "550 nm": 38, "633 nm": 45, "650 nm": 46}, "permittivity_at_633_nm": {"ε1": 1.4, "ε2": 13}, "dip_in_reflectance": {"wavelength_nm": 420, "reflectance_percent": 33}, "interband_ε2": {"0.5 eV": 42, "0.75 eV": 18, "1 eV": 13, "1.25 eV": 14, "1.5 eV": 16, "2 eV": 13, "3 eV": 8.7, "5 eV": 7.8}, "colour_CIELAB": {"L*": 70, "a*": 2, "b*": 1, "C*": 2}, "sunlight_absorbed_by_an_opaque_piece_percent": 53, "daylight_through_a_10_nm_film_percent": 37, "width_of_hyperbolic_range_eV": 0.0, "absorption_of_a_small_sphere_in_water_um2_per_um3": {"400 to 700 nm": 19, "700 to 1350 nm": 7.7}, "mean_interband_ε2_from_800_to_2500_nm": 18}, "structure": {"cell": {"a": 4.905, "c": 4.379}, "sites": [["Y", "2e", 0, 0.5, 0.5], ["Sc", "1a", 0, 0, 0], ["Au", "1c", 0.5, 0.5, 0], ["C", "1b", 0, 0, 0.5]], "relaxed_in": "r²SCAN", "starting_structure": "a calculated one from the Alexandria database"}, "ground_state": {"method": "r²SCAN", "program": "dft", "energy_above_hull_meV_per_atom": 79, "magnetic_order": "ferromagnetic", "kind_of_order_is_decided_in_this_method": false}, "notes_on_the_results": {"notes": ["The free electrons' plasma energy is 3.06 eV (2.7 across c and 3.6 along c). The plasmon is given for light polarised along c, where the crystal conducts best. That polarisation's ε₁ first rises through zero at 1.97 eV, but with an ε₂ of 8.7 that is too damped to count as a plasmon. The lowest zero that is sharp, or has little loss, is the plasmon at 12.63 eV.", "Up to 8 eV, the mean ε₂ of the transitions between bands has local peaks of 11 at 3.2 eV and 8.2 at 4.5 eV. For light polarised along c, the ε₂ of the transitions between bands is already over 1 at 0.3 eV, the lowest energy that is looked at, so no onset is given. A clear window, in which it stays under 1 just above the plasmon, is looked for only where the plasmon lies under 5 eV.", "At 633 nm, depending on the polarisation, it reflects 47% across c and 40% along c, a contrast of 7 points.", "Between 0.5 and 5 eV, a small sphere of it in water absorbs with its most prominent peak at 3.92 eV, where its cross-section for each volume is 53 μm² per μm³ and ε is −0.40 + 6.2i for the polarisation that absorbs most. The sphere's plasmon needs ε₁ near −3.5 and a small ε₂.", "From 0.89 eV to 1.96 eV, ε₁ is negative for one polarisation and positive for another, and that is the widest of several such stretches. But to count as hyperbolic it has to be larger in size than ε₂ in both, and no such range is 0.05 eV wide. Within that stretch it comes nearest at 1.08 eV, where ε is 6.7 + 14i across c and −7.5 + 15i along c.", "The remaining notes are on the crystal's structure and ground state.", "The magnetic order is undecided, since no order with opposed spins was tried. DFT often gives a metal weak moments that the real one lacks, so this one's may not be real.", "The moments vanish in a run with spin–orbit coupling, so the magnetic order that is given may exist only without it."]}, "run_times": {"this_property": ["r²SCAN single point with independent-particle optics (5 atoms, 784 k-points, 392-point k-mesh for the optics, 75 bands, k·p interpolation between the k-points, spin-polarised): 82 s on 4 vCPUs (AMD EPYC)."]}}